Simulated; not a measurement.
{"material": "C49-TiSi₂ on CdTe(001)", "family": "semiconductors under one contact", "design": {"semiconductor": "CdTe", "face": "(001)", "contact": "C49-TiSi2"}, "name": "C49-TiSi₂ on CdTe(001)", "semiconductor": "CdTe", "semiconductor_face": "(001)", "contact": "C49-TiSi2", "contact_structure": "C49", "contact_space_group": "Cmcm", "spin": "none, so any magnetic order is left out", "terminating_element": null, "segregated_element": null, "method": "Periodic cells of alternating semiconductor and contact, each with two interfaces and its own orientation of the contact, which takes the strain. The learned potential PET-MAD chose each cell's endings and arrangement. Our DFT code then relaxed all but the semiconductor's middle in r²SCAN (PAW, 480 eV). A barrier joins r²SCAN's Fermi level to the bulk's HSE06 band edges through the electrostatic potential in that middle, with spin–orbit coupling in the valence edge. It and the interface energy are means of the cell's two interfaces. The interface energy is against the bulk semiconductor and the strained contact, whose strain energy is the learned potential's, at the chemical potentials given, which are in the middle of any range that is left free, and against the pure element for any added atoms. That with no reservoir has each cell at the potentials that favour it least, of those that the two crystals allow. A relaxation has settled once its forces are under 0.12 eV/Å and the next step promises under 0.03 eV, or once they are under 0.35 eV/Å and two steps have gained under 0.03 eV.", "check_against_measurements": {"summary": "The calculated electron barriers were compared with 84 published values, for cleanly laid metals and a few silicides on 16 semiconductors, and their difference between two semiconductors under one contact was 0.42 eV off (root mean square), or 0.38 eV without two partly finished cases. Diamond, SiC, GaN and ZnO were then set aside, as their barriers had been 0.6 to 1.2 eV off in separate checks of changing the contact, and on the other eleven it was 0.30 eV off, against 0.58 eV for predicting none, with barriers that were 0.16 eV too low on average, and nearly 0.4 eV on ZnS, ZnTe and CdTe. The difference between two contacts on one III–V crystal was worse than predicting none, and so was that between two nitrides or other such compounds on Si or Ge. On Ge, counting a later comparison, six of the seven contacts that were calculated under 0.35 eV measure 0.49 to 0.60. The ordered alloys, InAs, GaSb, AlSb, AlP, BP, BAs, BeTe, CdSe, the polar faces of CdS, compound contacts on any of these but Si and Ge, hole barriers, interface energies and the effect of changing the face are unchecked.", "properties": {"electron barrier": {"bar": "missed, with an error in a change of 0.42 eV, against a bar of 0.40 and 1.50 for predicting no change, once two partly finished cases are counted", "least_change_taken_as_resolved": "0.45 eV"}}, "failed": {"a barrier's change between two contacts on one III–V crystal": "an error in a change of 0.22 eV, against a bar of 0.40 and 0.17 for predicting no change", "a barrier's change between two nitrides or other such compounds on Si or Ge": "an error in a change of 0.36 eV, against a bar of 0.40 and 0.26 for predicting no change"}}, "notes": ["every interface is clean and at 0 K; the search lets the outer 3 to 4 Å of each crystal mix, which for a reactive metal can take up most or all of the contact, as that may be only 11 Å thick", "the search is short and can miss the lowest arrangement, and the barriers have no image lowering or band bending", "the k-mesh is shifted to leave out the zone's centre, so states at a band's very edge aren't sampled; a negative barrier means that the Fermi level lies in the band, and its size is rough", "VASP supplied the band edges' small steps from the k-mesh to the true extrema, and the spin–orbit shift"], "caution": "Some of these results are doubtful; see the notes after them.", "electron_barrier_eV": 0.37, "hole_barrier_eV": 0.87, "hse06_band_gap_eV": 1.24, "interface_energy_J_per_m2": 0.65, "interface_energy_with_no_reservoir_J_per_m2": 1.48, "values_are": "means over the cells", "cells_without_a_result": 0, "barrier_standard_error_eV": 0.13, "barrier_standard_error_is": "from these cells' scatter", "chemical_potentials_against_the_elements_eV": {"Cd": -0.57, "Te": -0.57, "Ti": -0.83, "Si": -0.41}, "cells": [{"contact_face": "(010)", "contact_strains_percent": [-2.0, -3.0], "area_angstrom2": 107.6, "formula": "Cd35Si91Te43Ti54", "electron_barrier_eV": 0.12, "hole_barrier_eV": 1.13, "interface_energy_J_per_m2": 0.64, "rough_electron_barriers_at_the_semiconductors_upper_and_lower_faces_from_the_field_in_its_middle_eV": [-0.06, 0.29], "k_mesh": [4, 4, 1], "largest_force_eV_per_angstrom": 0.044, "relaxation_settled": true, "thickest_mixed_layer_angstrom": 0.0, "contact_atoms": 145, "contact_atoms_over_3.6_angstrom_from_the_semiconductors": 126, "structure_from_the_learned_potential": {"lattice_angstrom": [[4.639, 9.278, 0.0], [-9.278, 4.639, 0.0], [-1.18, -2.712, 44.006]], "species": ["Si", "Si", "Si", "Si", "Si", "Si", "Si", "Si", "Si", "Si", "Si", "Si", "Si", "Si", "Si", "Si", "Si", "Si", "Ti", "Ti", "Ti", "Ti", "Ti", "Ti", "Ti", "Ti", "Ti", "Si", "Te", "Te", "Te", "Te", "Te", "Te", "Cd", "Cd", "Cd", "Cd", "Cd", "Te", "Te", "Te", "Te", "Te", "Cd", "Cd", "Cd", "Cd", "Cd", "Te", "Te", "Te", "Te", "Te", "Cd", "Cd", "Cd", "Cd", "Cd", "Te", "Te", "Te", "Te", "Te", "Cd", "Cd", "Cd", "Cd", "Cd", "Te", "Te", "Te", "Te", "Te", "Cd", "Cd", "Cd", "Cd", "Cd", "Te", "Te", "Te", "Te", "Te", "Cd", "Cd", "Cd", "Cd", "Cd", "Te", "Te", "Te", "Te", "Te", "Cd", "Cd", "Cd", "Cd", "Cd", "Te", "Te", "Te", "Te", "Te", "Te", "Te", "Ti", "Ti", "Ti", "Ti", "Ti", "Ti", "Ti", "Ti", "Ti", "Si", "Si", "Si", "Si", "Si", "Si", "Si", "Si", "Si", "Si", "Si", "Si", "Si", "Si", "Si", "Si", "Si", "Si", "Ti", "Ti", "Ti", "Ti", "Ti", "Ti", "Ti", "Ti", "Ti", "Si", "Si", "Si", "Si", "Si", "Si", "Si", "Si", "Si", "Si", "Si", "Si", "Si", "Si", "Si", "Si", "Si", "Si", "Ti", "Ti", "Ti", "Ti", "Ti", "Ti", "Ti", "Ti", "Ti", "Si", "Si", "Si", "Si", "Si", "Si", "Si", "Si", "Si", "Si", "Si", "Si", "Si", "Si", "Si", "Si", "Si", "Si", "Ti", "Ti", "Ti", "Ti", "Ti", "Ti", "Ti", "Ti", "Ti", "Si", "Si", "Si", "Si", "Si", "Si", "Si", "Si", "Si", "Si", "Si", "Si", "Si", "Si", "Si", "Si", "Si", "Si", "Ti", "Ti", "Ti", "Ti", "Ti", "Ti", "Ti", "Ti", "Ti"], "cartesian_positions_angstrom": [[2.537, 7.72, -15.063], [-0.547, 1.528, -15.062], [-5.963, 10.03, -15.062], [-7.514, 6.938, -15.058], [-4.406, 13.123, -15.049], [1.762, 10.044, -15.047], [-6.73, 4.625, -15.046], [-3.634, 10.794, -15.044], [-1.311, 3.852, -15.043], [1.0, 4.621, -15.043], [-1.307, 11.575, -15.04], [-3.631, 3.09, -15.043], [-5.194, 7.718, -15.036], [-2.09, 6.172, -15.032], [0.221, 6.943, -15.03], [-4.412, 5.407, -15.023], [-0.553, 9.261, -15.02], [-2.875, 8.484, -15.014], [0.226, 3.051, -13.106], [1.787, 6.161, -13.105], [3.302, 9.281, -13.097], [-2.833, 4.622, -13.101], [-6.001, 6.2, -13.094], [-1.332, 7.71, -13.085], [-2.822, 12.321, -13.082], [0.249, 10.837, -13.058], [-4.46, 9.254, -13.05], [-5.177, 11.588, -12.655], [-8.304, 5.298, -11.745], [1.049, 8.432, -11.666], [-5.134, 3.979, -11.654], [-2.023, 2.422, -11.589], [-6.803, 8.552, -11.582], [-2.187, 9.944, -11.542], [-3.524, 6.718, -11.182], [-0.733, 5.555, -11.125], [-4.628, 9.472, -9.794], [-9.093, 4.897, -9.038], [-0.084, 9.255, -9.029], [-4.545, 7.004, -8.392], [-0.117, 6.613, -8.29], [-4.68, 11.645, -8.068], [-4.59, 2.535, -8.195], [0.018, 2.778, -8.127], [2.148, 6.938, -6.527], [-2.293, 2.319, -6.54], [-2.38, 6.945, -6.554], [-2.178, 11.586, -6.511], [-6.921, 6.96, -6.603], [2.32, 9.278, -4.92], [-2.32, 4.639, -4.92], [-2.32, 9.278, -4.92], [-6.959, 4.639, -4.92], [-6.959, 9.278, -4.92], [-4.639, 9.278, -3.28], [0.0, 0.0, -3.28], [0.0, 4.639, -3.28], [0.0, 9.278, -3.28], [-4.639, 4.639, -3.28], [-4.639, 11.598, -1.64], [0.0, 2.32, -1.64], [0.0, 6.959, -1.64], [0.0, 11.598, -1.64], [-4.639, 6.959, -1.64], [-2.32, 6.959, 0.0], [-2.32, 11.598, 0.0], [-6.959, 6.959, 0.0], [2.32, 6.959, 0.0], [-2.32, 2.32, 0.0], [-2.32, 9.278, 1.64], [-6.959, 4.639, 1.64], [-6.959, 9.278, 1.64], [2.32, 9.278, 1.64], [-2.32, 4.639, 1.64], [0.0, 4.639, 3.28], [0.0, 9.278, 3.28], [-4.639, 4.639, 3.28], [-4.639, 9.278, 3.28], [0.0, 0.0, 3.28], [0.0, 6.959, 4.92], [0.0, 11.598, 4.92], [-4.639, 6.959, 4.92], [-4.639, 11.598, 4.92], [0.0, 2.32, 4.92], [-6.954, 6.689, 6.526], [2.326, 7.214, 6.44], [-2.331, 2.378, 6.616], [-2.317, 7.03, 6.581], [-2.324, 11.499, 6.536], [-1.907, 9.288, 8.208], [1.84, 9.332, 8.194], [-6.835, 9.281, 7.822], [-6.864, 4.442, 8.419], [-2.304, 4.771, 8.44], [-0.231, 0.072, 8.94], [-4.446, 9.281, 9.114], [0.292, 5.073, 9.461], [-2.639, 4.974, 11.353], [-7.036, 3.503, 11.411], [-4.102, 2.045, 11.662], [-5.53, 6.452, 11.692], [-1.026, 7.995, 11.755], [-0.856, 0.339, 11.841], [0.506, 3.466, 11.847], [2.105, 6.55, 11.8], [-4.045, 9.704, 11.896], [1.329, 8.882, 13.187], [-6.388, 8.854, 13.218], [-0.203, 5.782, 13.238], [-1.692, 10.401, 13.231], [-1.77, 2.676, 13.242], [-3.285, 7.316, 13.252], [-4.836, 11.97, 13.238], [-7.873, 5.791, 13.258], [-4.815, 4.234, 13.302], [2.9, 8.099, 15.171], [-3.273, 11.19, 15.171], [-2.502, 8.869, 15.187], [0.586, 7.324, 15.182], [-0.186, 1.911, 15.18], [-2.507, 1.136, 15.183], [-0.186, 9.64, 15.187], [-0.967, 4.228, 15.189], [-1.737, 6.547, 15.195], [-5.604, 10.419, 15.182], [1.354, 5.006, 15.187], [-4.826, 8.099, 15.191], [-8.682, 4.231, 15.184], [-5.598, 2.683, 15.196], [-3.28, 3.46, 15.205], [-7.144, 7.325, 15.201], [-4.046, 5.777, 15.211], [-6.366, 4.999, 15.207], [2.132, 6.55, 17.211], [-4.054, 9.643, 17.214], [-0.955, 8.094, 17.22], [0.586, 3.456, 17.219], [-5.6, 6.556, 17.232], [-2.5, 5.002, 17.229], [-0.964, 0.358, 17.212], [-7.151, 3.448, 17.22], [-4.051, 1.898, 17.226], [-0.184, 5.776, 17.839], [-6.373, 8.873, 17.844], [-3.277, 7.325, 17.839], [-1.734, 2.678, 17.835], [-7.921, 5.772, 17.835], [-4.827, 4.226, 17.833], [1.36, 8.864, 17.847], [-4.83, 11.959, 17.834], [-1.734, 10.41, 17.838], [1.36, 5.003, 19.455], [-4.824, 8.096, 19.451], [-1.731, 6.55, 19.451], [-0.186, 1.908, 19.448], [-6.371, 5.002, 19.447], [-3.279, 3.454, 19.447], [2.909, 8.094, 19.454], [-3.28, 11.187, 19.448], [-0.187, 9.641, 19.453], [-0.959, 4.227, 20.086], [-7.144, 7.32, 20.087], [-4.05, 5.774, 20.086], [-2.504, 1.134, 20.087], [-8.69, 4.227, 20.087], [-5.599, 2.681, 20.086], [0.589, 7.321, 20.089], [-5.598, 10.414, 20.088], [-2.505, 8.868, 20.089], [0.589, 3.457, 22.07], [-5.595, 6.55, 22.07], [-2.503, 5.003, 22.07], [-0.956, 0.365, 22.071], [-7.141, 3.457, 22.071], [-4.049, 1.911, 22.07], [2.136, 6.55, 22.072], [-4.049, 9.642, 22.072], [-0.956, 8.096, 22.072], [-0.183, 5.776, 22.085], [-6.368, 8.868, 22.084], [-3.275, 7.322, 22.085], [-1.73, 2.683, 22.084], [-7.914, 5.776, 22.085], [-4.821, 4.23, 22.083], [1.364, 8.869, 22.085], [-4.821, 11.962, 22.085], [-1.729, 10.416, 22.085], [1.362, 4.999, 24.07], [-4.825, 8.092, 24.069], [-1.731, 6.546, 24.068], [-0.186, 1.91, 24.069], [-6.367, 5.0, 24.068], [-3.277, 3.455, 24.07], [2.908, 8.094, 24.069], [-3.275, 11.186, 24.069], [-0.184, 9.642, 24.069], [-0.96, 4.229, 24.717], [-7.145, 7.319, 24.708], [-4.048, 5.773, 24.713], [-2.507, 1.137, 24.713], [-8.689, 4.228, 24.711], [-5.595, 2.682, 24.716], [0.588, 7.32, 24.706], [-5.596, 10.413, 24.707], [-2.505, 8.866, 24.702], [0.592, 3.459, 26.323], [-5.596, 6.549, 26.318], [-2.507, 5.0, 26.334], [-0.96, 0.361, 26.319], [-7.142, 3.454, 26.325], [-4.048, 1.913, 26.333], [2.134, 6.545, 26.314], [-4.046, 9.636, 26.316], [-0.959, 8.097, 26.314], [-1.724, 2.683, 26.937], [-7.918, 5.771, 26.919], [-4.828, 4.233, 26.945], [1.359, 8.863, 26.93], [-4.822, 11.954, 26.924], [-1.73, 10.413, 26.939], [-0.19, 5.782, 26.932], [-6.363, 8.867, 26.949], [-3.271, 7.318, 26.938]]}, "structure_relaxed_in_r2scan": {"lattice_angstrom": [[4.639, 9.278, 0.0], [-9.278, 4.639, 0.0], [-1.182, -2.709, 44.028]], "species": ["Si", "Si", "Si", "Si", "Si", "Si", "Si", "Si", "Si", "Si", "Si", "Si", "Si", "Si", "Si", "Si", "Si", "Si", "Ti", "Ti", "Ti", "Ti", "Ti", "Ti", "Ti", "Ti", "Ti", "Si", "Te", "Te", "Te", "Te", "Te", "Te", "Cd", "Cd", "Cd", "Cd", "Cd", "Te", "Te", "Te", "Te", "Te", "Cd", "Cd", "Cd", "Cd", "Cd", "Te", "Te", "Te", "Te", "Te", "Cd", "Cd", "Cd", "Cd", "Cd", "Te", "Te", "Te", "Te", "Te", "Cd", "Cd", "Cd", "Cd", "Cd", "Te", "Te", "Te", "Te", "Te", "Cd", "Cd", "Cd", "Cd", "Cd", "Te", "Te", "Te", "Te", "Te", "Cd", "Cd", "Cd", "Cd", "Cd", "Te", "Te", "Te", "Te", "Te", "Cd", "Cd", "Cd", "Cd", "Cd", "Te", "Te", "Te", "Te", "Te", "Te", "Te", "Ti", "Ti", "Ti", "Ti", "Ti", "Ti", "Ti", "Ti", "Ti", "Si", "Si", "Si", "Si", "Si", "Si", "Si", "Si", "Si", "Si", "Si", "Si", "Si", "Si", "Si", "Si", "Si", "Si", "Ti", "Ti", "Ti", "Ti", "Ti", "Ti", "Ti", "Ti", "Ti", "Si", "Si", "Si", "Si", "Si", "Si", "Si", "Si", "Si", "Si", "Si", "Si", "Si", "Si", "Si", "Si", "Si", "Si", "Ti", "Ti", "Ti", "Ti", "Ti", "Ti", "Ti", "Ti", "Ti", "Si", "Si", "Si", "Si", "Si", "Si", "Si", "Si", "Si", "Si", "Si", "Si", "Si", "Si", "Si", "Si", "Si", "Si", "Ti", "Ti", "Ti", "Ti", "Ti", "Ti", "Ti", "Ti", "Ti", "Si", "Si", "Si", "Si", "Si", "Si", "Si", "Si", "Si", "Si", "Si", "Si", "Si", "Si", "Si", "Si", "Si", "Si", "Ti", "Ti", "Ti", "Ti", "Ti", "Ti", "Ti", "Ti", "Ti"], "cartesian_positions_angstrom": [[2.538, 7.71, -15.069], [-0.55, 1.528, -15.059], [-5.969, 10.022, -15.064], [-7.513, 6.934, -15.064], [-4.405, 13.12, -15.062], [1.76, 10.041, -15.051], [-6.724, 4.625, -15.04], [-3.64, 10.788, -15.045], [-1.315, 3.853, -15.054], [0.99, 4.612, -15.039], [-1.302, 11.567, -15.043], [-3.63, 3.084, -15.04], [-5.194, 7.709, -15.024], [-2.09, 6.174, -15.03], [0.215, 6.937, -15.044], [-4.41, 5.407, -15.034], [-0.553, 9.256, -15.025], [-2.872, 8.479, -15.02], [0.226, 3.042, -13.11], [1.776, 6.152, -13.119], [3.307, 9.264, -13.115], [-2.826, 4.635, -13.113], [-6.009, 6.2, -13.092], [-1.328, 7.711, -13.094], [-2.824, 12.319, -13.103], [0.253, 10.829, -13.076], [-4.47, 9.246, -13.049], [-5.174, 11.567, -12.674], [-8.314, 5.275, -11.752], [1.046, 8.42, -11.655], [-5.129, 3.97, -11.688], [-2.027, 2.415, -11.618], [-6.845, 8.554, -11.59], [-2.173, 9.929, -11.544], [-3.522, 6.767, -11.248], [-0.756, 5.55, -11.201], [-4.62, 9.466, -9.845], [-9.088, 4.87, -9.054], [-0.084, 9.27, -9.031], [-4.578, 6.994, -8.388], [-0.103, 6.64, -8.267], [-4.668, 11.625, -8.05], [-4.578, 2.558, -8.196], [0.007, 2.752, -8.126], [2.144, 6.946, -6.537], [-2.296, 2.315, -6.55], [-2.399, 6.946, -6.593], [-2.164, 11.587, -6.524], [-6.924, 6.971, -6.624], [2.32, 9.278, -4.92], [-2.32, 4.639, -4.92], [-2.32, 9.278, -4.92], [-6.959, 4.639, -4.92], [-6.959, 9.278, -4.92], [-4.639, 9.278, -3.28], [0.0, 0.0, -3.28], [0.0, 4.639, -3.28], [0.0, 9.278, -3.28], [-4.639, 4.639, -3.28], [-4.639, 11.598, -1.64], [0.0, 2.32, -1.64], [0.0, 6.959, -1.64], [0.0, 11.598, -1.64], [-4.639, 6.959, -1.64], [-2.32, 6.959, 0.0], [-2.32, 11.598, 0.0], [-6.959, 6.959, 0.0], [2.32, 6.959, 0.0], [-2.32, 2.32, 0.0], [-2.32, 9.278, 1.64], [-6.959, 4.639, 1.64], [-6.959, 9.278, 1.64], [2.32, 9.278, 1.64], [-2.32, 4.639, 1.64], [0.0, 4.639, 3.28], [0.0, 9.278, 3.28], [-4.639, 4.639, 3.28], [-4.639, 9.278, 3.28], [0.0, 0.0, 3.28], [0.0, 6.959, 4.92], [0.0, 11.598, 4.92], [-4.639, 6.959, 4.92], [-4.639, 11.598, 4.92], [0.0, 2.32, 4.92], [-6.959, 6.702, 6.539], [2.326, 7.212, 6.45], [-2.326, 2.369, 6.627], [-2.319, 7.007, 6.588], [-2.331, 11.518, 6.552], [-1.929, 9.277, 8.172], [1.843, 9.326, 8.185], [-6.855, 9.288, 7.837], [-6.872, 4.466, 8.401], [-2.327, 4.75, 8.413], [-0.234, 0.076, 8.979], [-4.457, 9.244, 9.13], [0.245, 5.077, 9.481], [-2.622, 4.977, 11.403], [-7.021, 3.508, 11.476], [-4.108, 2.053, 11.644], [-5.508, 6.436, 11.664], [-1.024, 7.968, 11.749], [-0.83, 0.323, 11.84], [0.493, 3.482, 11.843], [2.114, 6.55, 11.805], [-4.021, 9.737, 11.874], [1.334, 8.862, 13.201], [-6.387, 8.878, 13.23], [-0.189, 5.789, 13.244], [-1.687, 10.388, 13.249], [-1.768, 2.67, 13.253], [-3.284, 7.337, 13.263], [-4.849, 11.962, 13.255], [-7.872, 5.805, 13.27], [-4.798, 4.239, 13.306], [2.902, 8.099, 15.177], [-3.267, 11.192, 15.177], [-2.502, 8.874, 15.183], [0.588, 7.328, 15.174], [-0.184, 1.912, 15.182], [-2.506, 1.133, 15.168], [-0.183, 9.638, 15.186], [-0.972, 4.227, 15.177], [-1.74, 6.549, 15.193], [-5.602, 10.42, 15.18], [1.358, 5.005, 15.187], [-4.826, 8.102, 15.192], [-8.675, 4.233, 15.175], [-5.599, 2.685, 15.184], [-3.276, 3.462, 15.208], [-7.142, 7.327, 15.186], [-4.041, 5.778, 15.198], [-6.364, 4.998, 15.202], [2.133, 6.552, 17.216], [-4.052, 9.645, 17.216], [-0.956, 8.096, 17.219], [0.586, 3.457, 17.217], [-5.598, 6.552, 17.225], [-2.503, 5.003, 17.227], [-0.959, 0.365, 17.21], [-7.143, 3.457, 17.218], [-4.049, 1.906, 17.218], [-0.184, 5.776, 17.83], [-6.372, 8.872, 17.834], [-3.277, 7.325, 17.828], [-1.731, 2.682, 17.83], [-7.918, 5.777, 17.829], [-4.824, 4.229, 17.828], [1.363, 8.868, 17.833], [-4.825, 11.964, 17.829], [-1.732, 10.415, 17.828], [1.361, 5.004, 19.423], [-4.823, 8.097, 19.42], [-1.731, 6.551, 19.421], [-0.185, 1.91, 19.422], [-6.37, 5.003, 19.42], [-3.278, 3.455, 19.422], [2.908, 8.095, 19.422], [-3.278, 11.188, 19.419], [-0.185, 9.642, 19.42], [-0.958, 4.229, 20.074], [-7.144, 7.324, 20.073], [-4.05, 5.776, 20.074], [-2.504, 1.136, 20.075], [-8.691, 4.229, 20.073], [-5.597, 2.683, 20.074], [0.589, 7.323, 20.075], [-5.597, 10.416, 20.075], [-2.504, 8.869, 20.074], [0.588, 3.456, 22.084], [-5.596, 6.549, 22.083], [-2.504, 5.003, 22.082], [-0.958, 0.364, 22.084], [-7.143, 3.456, 22.082], [-4.051, 1.91, 22.085], [2.135, 6.549, 22.081], [-4.05, 9.642, 22.081], [-0.958, 8.095, 22.082], [-0.185, 5.776, 22.081], [-6.37, 8.869, 22.082], [-3.277, 7.322, 22.082], [-1.731, 2.683, 22.082], [-7.917, 5.776, 22.08], [-4.824, 4.23, 22.081], [1.362, 8.868, 22.083], [-4.824, 11.962, 22.08], [-1.731, 10.415, 22.083], [1.361, 5.003, 24.087], [-4.823, 8.095, 24.087], [-1.731, 6.55, 24.087], [-0.186, 1.91, 24.087], [-6.369, 5.002, 24.088], [-3.278, 3.457, 24.091], [2.909, 8.095, 24.089], [-3.277, 11.188, 24.09], [-0.185, 9.642, 24.088], [-0.959, 4.231, 24.745], [-7.144, 7.323, 24.739], [-4.048, 5.776, 24.744], [-2.506, 1.138, 24.747], [-8.689, 4.228, 24.744], [-5.596, 2.683, 24.747], [0.587, 7.323, 24.745], [-5.596, 10.414, 24.739], [-2.504, 8.867, 24.744], [0.589, 3.457, 26.334], [-5.597, 6.548, 26.33], [-2.506, 5.002, 26.344], [-0.958, 0.364, 26.335], [-7.141, 3.456, 26.339], [-4.05, 1.915, 26.345], [2.136, 6.546, 26.33], [-4.05, 9.638, 26.332], [-0.959, 8.096, 26.339], [-1.73, 2.684, 26.949], [-7.917, 5.774, 26.94], [-4.827, 4.235, 26.961], [1.358, 8.87, 26.942], [-4.819, 11.961, 26.937], [-1.727, 10.414, 26.953], [-0.192, 5.779, 26.944], [-6.367, 8.862, 26.956], [-3.275, 7.317, 26.952]]}}, {"contact_face": "(110)", "contact_strains_percent": [5.0, 2.9], "area_angstrom2": 107.6, "formula": "Cd35Si50Te43Ti32", "electron_barrier_eV": 0.5, "hole_barrier_eV": 0.75, "interface_energy_J_per_m2": 0.62, "rough_electron_barriers_at_the_semiconductors_upper_and_lower_faces_from_the_field_in_its_middle_eV": [0.22, 0.77], "k_mesh": [4, 4, 1], "largest_force_eV_per_angstrom": 0.055, "relaxation_settled": true, "thickest_mixed_layer_angstrom": 0.0, "contact_atoms": 82, "contact_atoms_over_3.6_angstrom_from_the_semiconductors": 49, "structure_from_the_learned_potential": {"lattice_angstrom": [[4.639, 9.278, 0.0], [-9.278, 4.639, 0.0], [-2.502, -4.417, 36.936]], "species": ["Si", "Si", "Si", "Si", "Si", "Si", "Si", "Si", "Si", "Si", "Si", "Si", "Si", "Si", "Si", "Si", "Ti", "Ti", "Ti", "Ti", "Ti", "Ti", "Ti", "Ti", "Cd", "Te", "Te", "Te", "Te", "Te", "Te", "Te", "Cd", "Cd", "Cd", "Cd", "Te", "Te", "Te", "Te", "Te", "Cd", "Cd", "Cd", "Cd", "Cd", "Te", "Te", "Te", "Te", "Te", "Cd", "Cd", "Cd", "Cd", "Cd", "Te", "Te", "Te", "Te", "Te", "Cd", "Cd", "Cd", "Cd", "Cd", "Te", "Te", "Te", "Te", "Te", "Cd", "Cd", "Cd", "Cd", "Cd", "Te", "Te", "Te", "Te", "Te", "Cd", "Cd", "Cd", "Cd", "Cd", "Te", "Te", "Te", "Te", "Te", "Cd", "Cd", "Cd", "Cd", "Cd", "Te", "Te", "Te", "Te", "Te", "Te", "Si", "Si", "Ti", "Ti", "Ti", "Ti", "Ti", "Ti", "Ti", "Ti", "Si", "Si", "Si", "Si", "Si", "Si", "Si", "Si", "Si", "Si", "Si", "Si", "Si", "Si", "Si", "Si", "Ti", "Ti", "Ti", "Ti", "Ti", "Ti", "Ti", "Ti", "Si", "Si", "Si", "Si", "Si", "Si", "Si", "Si", "Si", "Si", "Si", "Si", "Si", "Si", "Si", "Si", "Ti", "Ti", "Ti", "Ti", "Ti", "Ti", "Ti", "Ti"], "cartesian_positions_angstrom": [[-4.127, 9.492, -16.085], [-1.8, 2.554, -16.048], [-0.625, 10.675, -16.024], [1.645, 3.714, -16.017], [-5.027, 6.407, -15.469], [-8.518, 5.241, -15.456], [-1.533, 7.56, -15.45], [1.946, 8.722, -15.433], [-6.281, 4.4, -15.109], [0.67, 6.703, -15.088], [-2.801, 5.523, -15.076], [-5.116, 12.475, -15.062], [-5.944, 9.304, -14.442], [-2.532, 10.44, -14.44], [-3.642, 2.362, -14.423], [-0.238, 3.503, -14.407], [-3.598, 7.95, -13.993], [-7.113, 6.836, -13.936], [-1.3, 1.049, -13.922], [-0.133, 9.165, -13.908], [-3.258, 12.817, -13.396], [2.484, 6.978, -13.377], [-0.98, 5.827, -13.327], [-4.44, 4.681, -13.33], [-4.354, 10.192, -12.376], [-1.03, 11.664, -12.274], [1.375, 4.772, -12.152], [-5.206, 6.879, -11.912], [-8.615, 5.651, -11.849], [-1.708, 7.997, -11.836], [1.852, 9.097, -11.776], [-2.284, 3.974, -11.64], [-4.878, 12.358, -10.72], [-4.134, 4.789, -9.58], [-0.07, 9.252, -9.57], [-0.089, 4.497, -9.557], [-4.656, 2.36, -8.161], [-0.005, 6.888, -8.093], [0.013, 2.077, -8.256], [-4.595, 7.137, -8.233], [-4.672, 11.215, -8.242], [2.428, 6.969, -6.551], [-2.199, 2.324, -6.561], [-2.437, 6.954, -6.51], [-2.445, 11.634, -6.58], [-6.942, 6.952, -6.623], [2.32, 9.278, -4.92], [-2.32, 4.639, -4.92], [-2.32, 9.278, -4.92], [-6.959, 4.639, -4.92], [-6.959, 9.278, -4.92], [-4.639, 9.278, -3.28], [0.0, 0.0, -3.28], [0.0, 4.639, -3.28], [0.0, 9.278, -3.28], [-4.639, 4.639, -3.28], [-4.639, 11.598, -1.64], [0.0, 2.32, -1.64], [0.0, 6.959, -1.64], [0.0, 11.598, -1.64], [-4.639, 6.959, -1.64], [-2.32, 6.959, 0.0], [-2.32, 11.598, 0.0], [-6.959, 6.959, 0.0], [2.32, 6.959, 0.0], [-2.32, 2.32, 0.0], [-2.32, 9.278, 1.64], [-6.959, 4.639, 1.64], [-6.959, 9.278, 1.64], [2.32, 9.278, 1.64], [-2.32, 4.639, 1.64], [0.0, 4.639, 3.28], [0.0, 9.278, 3.28], [-4.639, 4.639, 3.28], [-4.639, 9.278, 3.28], [0.0, 0.0, 3.28], [0.0, 6.959, 4.92], [0.0, 11.598, 4.92], [-4.639, 6.959, 4.92], [-4.639, 11.598, 4.92], [0.0, 2.32, 4.92], [-6.95, 6.845, 6.586], [2.302, 6.795, 6.498], [-2.298, 2.373, 6.532], [-2.304, 7.106, 6.558], [-2.32, 11.775, 6.539], [-7.14, 4.645, 8.297], [2.373, 9.131, 8.103], [-2.172, 4.73, 8.159], [-2.532, 9.446, 8.224], [2.283, 4.581, 8.38], [-0.016, 9.96, 9.312], [-4.662, 4.858, 9.513], [-0.046, 4.661, 10.101], [-4.716, 9.448, 10.212], [2.57, 7.277, 10.357], [-3.924, 2.712, 11.263], [-3.49, 7.015, 11.634], [-0.022, 8.172, 11.669], [3.688, 9.626, 11.66], [-6.91, 6.07, 11.706], [-2.979, 11.544, 12.053], [2.84, 5.742, 12.52], [-0.681, 4.666, 12.607], [-0.671, 10.436, 13.13], [-1.849, 2.351, 13.138], [-4.163, 9.236, 13.174], [1.611, 3.5, 13.198], [2.025, 8.247, 13.683], [-1.52, 7.079, 13.72], [-8.432, 4.788, 13.735], [-5.014, 5.994, 13.79], [0.869, 5.796, 14.14], [-2.626, 4.65, 14.147], [-4.981, 11.556, 14.161], [-6.045, 3.489, 14.208], [1.155, 10.741, 14.851], [-5.807, 8.399, 14.901], [-2.306, 9.54, 14.884], [-0.017, 2.622, 14.9], [-0.076, 8.686, 15.212], [3.38, 9.863, 15.228], [-3.581, 7.536, 15.272], [-7.078, 6.388, 15.289], [-3.276, 12.55, 15.822], [2.488, 6.764, 15.86], [-4.479, 4.429, 15.863], [-1.025, 5.582, 15.84], [-0.94, 11.234, 16.36], [-4.423, 10.091, 16.347], [-2.113, 3.123, 16.364], [1.363, 4.304, 16.36], [-1.75, 7.894, 17.064], [-5.24, 6.732, 17.092], [1.713, 9.058, 17.06], [-8.736, 5.561, 17.078], [0.598, 6.603, 17.517], [-2.871, 5.441, 17.529], [-5.202, 12.397, 17.512], [-6.36, 4.279, 17.526], [-0.284, 3.45, 18.18], [-3.761, 2.296, 18.186], [-6.084, 9.251, 18.177], [-2.603, 10.412, 18.175], [-7.343, 7.225, 18.556], [-1.546, 1.426, 18.552], [-3.86, 8.39, 18.549], [-0.379, 9.546, 18.546], [-3.59, 13.35, 19.2], [2.213, 7.56, 19.194], [-4.731, 5.235, 19.208], [-1.26, 6.399, 19.203], [-1.213, 12.053, 19.654], [-4.708, 10.908, 19.654], [-2.369, 3.949, 19.668], [1.096, 5.106, 19.652], [-2.036, 8.708, 20.364], [-5.508, 7.551, 20.376], [1.442, 9.872, 20.372], [0.277, 1.753, 20.372]]}, "structure_relaxed_in_r2scan": {"lattice_angstrom": [[4.639, 9.278, 0.0], [-9.278, 4.639, 0.0], [-2.514, -4.394, 36.971]], "species": ["Si", "Si", "Si", "Si", "Si", "Si", "Si", "Si", "Si", "Si", "Si", "Si", "Si", "Si", "Si", "Si", "Ti", "Ti", "Ti", "Ti", "Ti", "Ti", "Ti", "Ti", "Cd", "Te", "Te", "Te", "Te", "Te", "Te", "Te", "Cd", "Cd", "Cd", "Cd", "Te", "Te", "Te", "Te", "Te", "Cd", "Cd", "Cd", "Cd", "Cd", "Te", "Te", "Te", "Te", "Te", "Cd", "Cd", "Cd", "Cd", "Cd", "Te", "Te", "Te", "Te", "Te", "Cd", "Cd", "Cd", "Cd", "Cd", "Te", "Te", "Te", "Te", "Te", "Cd", "Cd", "Cd", "Cd", "Cd", "Te", "Te", "Te", "Te", "Te", "Cd", "Cd", "Cd", "Cd", "Cd", "Te", "Te", "Te", "Te", "Te", "Cd", "Cd", "Cd", "Cd", "Cd", "Te", "Te", "Te", "Te", "Te", "Te", "Si", "Si", "Ti", "Ti", "Ti", "Ti", "Ti", "Ti", "Ti", "Ti", "Si", "Si", "Si", "Si", "Si", "Si", "Si", "Si", "Si", "Si", "Si", "Si", "Si", "Si", "Si", "Si", "Ti", "Ti", "Ti", "Ti", "Ti", "Ti", "Ti", "Ti", "Si", "Si", "Si", "Si", "Si", "Si", "Si", "Si", "Si", "Si", "Si", "Si", "Si", "Si", "Si", "Si", "Ti", "Ti", "Ti", "Ti", "Ti", "Ti", "Ti", "Ti"], "cartesian_positions_angstrom": [[-4.127, 9.5, -16.087], [-1.792, 2.556, -16.067], [-0.621, 10.674, -16.013], [1.643, 3.713, -16.013], [-5.007, 6.383, -15.479], [-8.504, 5.228, -15.472], [-1.534, 7.533, -15.447], [1.948, 8.709, -15.441], [-6.28, 4.413, -15.128], [0.664, 6.712, -15.09], [-2.791, 5.511, -15.07], [-5.118, 12.492, -15.054], [-5.942, 9.288, -14.444], [-2.528, 10.434, -14.429], [-3.614, 2.365, -14.406], [-0.246, 3.486, -14.392], [-3.617, 7.961, -13.996], [-7.104, 6.814, -13.952], [-1.286, 1.053, -13.948], [-0.115, 9.149, -13.912], [-3.243, 12.839, -13.407], [2.47, 6.982, -13.381], [-0.981, 5.836, -13.32], [-4.457, 4.693, -13.351], [-4.368, 10.243, -12.366], [-1.018, 11.667, -12.3], [1.381, 4.77, -12.158], [-5.189, 6.908, -11.929], [-8.626, 5.675, -11.868], [-1.73, 8.035, -11.845], [1.854, 9.11, -11.783], [-2.306, 3.992, -11.592], [-4.883, 12.408, -10.71], [-4.114, 4.807, -9.546], [-0.07, 9.209, -9.57], [-0.125, 4.486, -9.554], [-4.671, 2.339, -8.181], [-0.005, 6.868, -8.076], [0.012, 2.068, -8.241], [-4.616, 7.158, -8.229], [-4.664, 11.193, -8.26], [2.443, 6.97, -6.553], [-2.217, 2.324, -6.57], [-2.455, 6.957, -6.511], [-2.444, 11.633, -6.587], [-6.95, 6.955, -6.617], [2.32, 9.278, -4.92], [-2.32, 4.639, -4.92], [-2.32, 9.278, -4.92], [-6.959, 4.639, -4.92], [-6.959, 9.278, -4.92], [-4.639, 9.278, -3.28], [0.0, 0.0, -3.28], [0.0, 4.639, -3.28], [0.0, 9.278, -3.28], [-4.639, 4.639, -3.28], [-4.639, 11.598, -1.64], [0.0, 2.32, -1.64], [0.0, 6.959, -1.64], [0.0, 11.598, -1.64], [-4.639, 6.959, -1.64], [-2.32, 6.959, 0.0], [-2.32, 11.598, 0.0], [-6.959, 6.959, 0.0], [2.32, 6.959, 0.0], [-2.32, 2.32, 0.0], [-2.32, 9.278, 1.64], [-6.959, 4.639, 1.64], [-6.959, 9.278, 1.64], [2.32, 9.278, 1.64], [-2.32, 4.639, 1.64], [0.0, 4.639, 3.28], [0.0, 9.278, 3.28], [-4.639, 4.639, 3.28], [-4.639, 9.278, 3.28], [0.0, 0.0, 3.28], [0.0, 6.959, 4.92], [0.0, 11.598, 4.92], [-4.639, 6.959, 4.92], [-4.639, 11.598, 4.92], [0.0, 2.32, 4.92], [-6.95, 6.851, 6.58], [2.301, 6.806, 6.498], [-2.3, 2.377, 6.546], [-2.306, 7.103, 6.56], [-2.324, 11.767, 6.537], [-7.131, 4.654, 8.284], [2.408, 9.11, 8.097], [-2.158, 4.734, 8.167], [-2.523, 9.44, 8.203], [2.301, 4.593, 8.38], [0.006, 9.98, 9.261], [-4.657, 4.829, 9.516], [-0.018, 4.637, 10.116], [-4.713, 9.419, 10.231], [2.521, 7.3, 10.432], [-3.921, 2.672, 11.201], [-3.505, 7.02, 11.632], [-0.064, 8.224, 11.65], [3.701, 9.654, 11.638], [-6.898, 6.059, 11.718], [-2.982, 11.513, 12.049], [2.833, 5.733, 12.53], [-0.702, 4.697, 12.62], [-0.673, 10.429, 13.146], [-1.84, 2.352, 13.147], [-4.165, 9.218, 13.192], [1.609, 3.488, 13.219], [2.043, 8.263, 13.654], [-1.509, 7.068, 13.717], [-8.438, 4.8, 13.74], [-5.025, 5.965, 13.802], [0.885, 5.803, 14.098], [-2.656, 4.64, 14.114], [-4.973, 11.565, 14.125], [-6.032, 3.496, 14.19], [1.155, 10.745, 14.848], [-5.805, 8.378, 14.917], [-2.295, 9.503, 14.892], [-0.006, 2.601, 14.908], [-0.066, 8.703, 15.21], [3.365, 9.876, 15.226], [-3.585, 7.528, 15.265], [-7.076, 6.388, 15.292], [-3.277, 12.54, 15.8], [2.486, 6.764, 15.839], [-4.475, 4.411, 15.866], [-1.02, 5.576, 15.824], [-0.952, 11.236, 16.355], [-4.432, 10.09, 16.329], [-2.11, 3.125, 16.363], [1.367, 4.318, 16.345], [-1.76, 7.896, 17.059], [-5.234, 6.722, 17.089], [1.719, 9.066, 17.052], [-8.736, 5.565, 17.074], [0.596, 6.604, 17.508], [-2.871, 5.44, 17.537], [-5.199, 12.401, 17.504], [-6.363, 4.274, 17.536], [-0.284, 3.443, 18.196], [-3.761, 2.288, 18.2], [-6.082, 9.248, 18.195], [-2.6, 10.403, 18.186], [-7.351, 7.248, 18.564], [-1.551, 1.444, 18.566], [-3.866, 8.406, 18.568], [-0.384, 9.561, 18.556], [-3.598, 13.36, 19.218], [2.212, 7.57, 19.203], [-4.732, 5.248, 19.238], [-1.271, 6.403, 19.217], [-1.224, 12.073, 19.689], [-4.711, 10.93, 19.677], [-2.386, 3.963, 19.704], [1.088, 5.13, 19.681], [-2.04, 8.725, 20.394], [-5.518, 7.561, 20.408], [1.439, 9.887, 20.4], [0.275, 1.771, 20.402]]}}, {"contact_face": "(010)", "contact_strains_percent": [4.0, 2.9], "area_angstrom2": 107.6, "formula": "Cd35Si78Te42Ti48", "electron_barrier_eV": 0.5, "hole_barrier_eV": 0.74, "interface_energy_J_per_m2": 0.69, "k_mesh": [4, 4, 1], "largest_force_eV_per_angstrom": 0.083, "relaxation_settled": true, "thickest_mixed_layer_angstrom": 0.0, "contact_atoms": 126, "contact_atoms_over_3.6_angstrom_from_the_semiconductors": 94, "structure_from_the_learned_potential": {"lattice_angstrom": [[4.639, 9.278, 0.0], [-9.278, 4.639, 0.0], [-0.93, 5.987, 43.257]], "species": ["Ti", "Ti", "Ti", "Ti", "Ti", "Ti", "Ti", "Ti", "Si", "Si", "Si", "Si", "Si", "Si", "Si", "Si", "Si", "Si", "Si", "Si", "Si", "Si", "Si", "Ti", "Ti", "Ti", "Ti", "Ti", "Ti", "Ti", "Ti", "Te", "Te", "Te", "Te", "Te", "Te", "Cd", "Cd", "Cd", "Cd", "Cd", "Te", "Te", "Te", "Te", "Te", "Cd", "Cd", "Cd", "Cd", "Cd", "Te", "Te", "Te", "Te", "Te", "Cd", "Cd", "Cd", "Cd", "Cd", "Te", "Te", "Te", "Te", "Te", "Cd", "Cd", "Cd", "Cd", "Cd", "Te", "Te", "Te", "Te", "Te", "Cd", "Cd", "Cd", "Cd", "Cd", "Te", "Te", "Te", "Te", "Te", "Cd", "Cd", "Cd", "Cd", "Cd", "Te", "Te", "Te", "Te", "Te", "Cd", "Cd", "Cd", "Cd", "Cd", "Te", "Te", "Te", "Te", "Te", "Te", "Ti", "Ti", "Ti", "Ti", "Ti", "Ti", "Ti", "Ti", "Si", "Si", "Si", "Si", "Si", "Si", "Si", "Si", "Si", "Si", "Si", "Si", "Si", "Si", "Si", "Ti", "Ti", "Ti", "Ti", "Ti", "Ti", "Ti", "Ti", "Si", "Si", "Si", "Si", "Si", "Si", "Si", "Si", "Si", "Si", "Si", "Si", "Si", "Si", "Si", "Si", "Ti", "Ti", "Ti", "Ti", "Ti", "Ti", "Ti", "Ti", "Si", "Si", "Si", "Si", "Si", "Si", "Si", "Si", "Si", "Si", "Si", "Si", "Si", "Si", "Si", "Si", "Ti", "Ti", "Ti", "Ti", "Ti", "Ti", "Ti", "Ti", "Si", "Si", "Si", "Si", "Si", "Si", "Si", "Si", "Si", "Si", "Si", "Si", "Si", "Si", "Si", "Si"], "cartesian_positions_angstrom": [[-5.383, 10.713, -16.45], [-4.166, 7.228, -16.408], [-1.807, 11.892, -16.386], [0.495, 4.935, -16.398], [-7.664, 6.06, -16.376], [-0.72, 8.397, -16.378], [2.799, 9.586, -16.362], [-3.003, 3.747, -16.357], [1.616, 7.299, -15.822], [-1.84, 6.064, -15.802], [-6.474, 8.352, -15.804], [-0.67, 2.608, -15.771], [0.47, 10.72, -15.748], [-5.326, 4.92, -15.728], [-3.085, 9.669, -15.702], [-4.157, 12.914, -15.646], [2.27, 5.535, -14.398], [-2.498, 7.821, -14.318], [-0.095, 0.844, -14.205], [-1.21, 4.348, -14.182], [1.035, 9.001, -14.151], [-4.803, 3.141, -14.128], [-5.864, 6.654, -14.107], [-4.762, 9.02, -13.783], [-3.538, 5.486, -13.755], [1.127, 3.179, -13.737], [-1.4, 10.099, -13.75], [-7.119, 4.267, -13.725], [-0.084, 6.677, -13.733], [3.379, 7.82, -13.696], [-2.399, 2.051, -13.59], [-3.658, 11.234, -12.393], [1.548, 5.15, -11.771], [-1.245, 8.234, -11.665], [2.708, 9.488, -11.466], [-2.757, 4.08, -11.444], [-7.04, 5.488, -11.285], [-4.377, 7.727, -11.221], [-0.442, 4.6, -9.782], [0.496, 9.172, -9.674], [-4.905, 4.474, -9.588], [-4.469, 13.907, -9.51], [-4.565, 7.015, -8.356], [-4.641, 11.383, -8.388], [-0.094, 11.419, -8.081], [0.065, 6.851, -8.097], [-0.027, 2.402, -8.06], [2.518, 6.948, -6.575], [-2.375, 2.324, -6.499], [-2.327, 6.98, -6.571], [-2.551, 11.586, -6.552], [-6.852, 6.992, -6.588], [2.32, 9.278, -4.92], [-2.32, 4.639, -4.92], [-2.32, 9.278, -4.92], [-6.959, 4.639, -4.92], [-6.959, 9.278, -4.92], [-4.639, 9.278, -3.28], [0.0, 0.0, -3.28], [0.0, 4.639, -3.28], [0.0, 9.278, -3.28], [-4.639, 4.639, -3.28], [-4.639, 11.598, -1.64], [0.0, 2.32, -1.64], [0.0, 6.959, -1.64], [0.0, 11.598, -1.64], [-4.639, 6.959, -1.64], [-2.32, 6.959, 0.0], [-2.32, 11.598, 0.0], [-6.959, 6.959, 0.0], [2.32, 6.959, 0.0], [-2.32, 2.32, 0.0], [-2.32, 9.278, 1.64], [-6.959, 4.639, 1.64], [-6.959, 9.278, 1.64], [2.32, 9.278, 1.64], [-2.32, 4.639, 1.64], [0.0, 4.639, 3.28], [0.0, 9.278, 3.28], [-4.639, 4.639, 3.28], [-4.639, 9.278, 3.28], [0.0, 0.0, 3.28], [0.0, 6.959, 4.92], [0.0, 11.598, 4.92], [-4.639, 6.959, 4.92], [-4.639, 11.598, 4.92], [0.0, 2.32, 4.92], [-6.952, 6.786, 6.578], [2.36, 6.99, 6.539], [-2.303, 2.133, 6.53], [-2.338, 7.168, 6.53], [-2.336, 11.72, 6.578], [-2.294, 4.652, 7.854], [2.305, 4.615, 8.095], [-7.155, 4.605, 8.347], [-2.602, 9.398, 8.316], [2.395, 9.2, 8.345], [-4.583, 4.405, 9.412], [-0.123, 9.333, 9.639], [-0.104, 5.013, 9.521], [-4.97, 8.96, 10.038], [3.563, 9.639, 11.053], [-3.696, 2.263, 11.225], [-0.749, 7.096, 11.323], [0.405, 3.017, 11.391], [-4.698, 6.406, 11.419], [-2.726, 12.49, 11.819], [-6.178, 10.774, 12.235], [-1.618, 2.706, 13.423], [-2.759, 6.377, 13.475], [-0.463, 11.008, 13.565], [4.228, 8.479, 13.601], [-6.24, 5.173, 13.595], [1.836, 3.928, 13.635], [0.728, 7.327, 13.628], [-3.975, 9.795, 13.713], [-3.885, 4.018, 13.987], [1.879, 9.657, 14.013], [-1.599, 8.669, 13.982], [-0.486, 5.076, 14.046], [0.681, 1.564, 14.041], [-5.106, 7.524, 14.176], [-2.778, 12.052, 14.34], [2.488, 7.877, 15.51], [-3.349, 2.212, 15.528], [-1.072, 6.865, 15.569], [-5.734, 9.315, 15.585], [0.078, 3.325, 15.594], [-4.496, 5.703, 15.61], [-8.0, 4.575, 15.709], [-2.163, 10.278, 15.734], [-1.08, 1.03, 16.242], [0.151, 9.171, 16.242], [-2.207, 4.526, 16.243], [-5.673, 3.38, 16.265], [1.208, 5.668, 16.259], [-6.827, 6.867, 16.268], [-3.371, 8.003, 16.27], [-4.474, 11.51, 16.299], [1.846, 3.958, 18.201], [-6.256, 5.124, 18.212], [-2.791, 6.274, 18.204], [-1.631, 2.785, 18.193], [4.176, 8.594, 18.211], [-3.94, 9.753, 18.218], [-0.452, 10.908, 18.203], [0.694, 7.428, 18.194], [3.008, 6.27, 18.226], [-5.108, 7.445, 18.255], [-1.618, 8.591, 18.237], [-0.486, 5.107, 18.237], [0.688, 1.634, 18.242], [-2.769, 12.076, 18.286], [-3.938, 3.953, 18.235], [1.858, 9.739, 18.231], [-5.688, 9.174, 20.205], [-4.519, 5.687, 20.206], [-1.046, 6.848, 20.201], [0.109, 3.364, 20.198], [-8.003, 4.54, 20.204], [-2.193, 10.32, 20.202], [-3.362, 2.212, 20.204], [2.432, 8.004, 20.201], [1.27, 5.687, 20.784], [-6.842, 6.855, 20.788], [-3.365, 8.009, 20.785], [-2.204, 4.531, 20.788], [-1.049, 1.05, 20.788], [-4.521, 11.49, 20.786], [-5.683, 3.373, 20.788], [0.118, 9.167, 20.785], [1.856, 3.952, 22.349], [-6.264, 5.113, 22.345], [-2.78, 6.274, 22.344], [-1.628, 2.79, 22.348], [4.178, 8.587, 22.346], [-3.941, 9.748, 22.343], [-0.458, 10.91, 22.34], [0.694, 7.424, 22.344], [-0.462, 5.11, 22.924], [0.697, 1.635, 22.921], [-5.099, 7.431, 22.931], [-3.947, 3.967, 22.922], [1.856, 9.734, 22.916], [3.018, 6.266, 22.928], [-2.78, 12.062, 22.922], [-1.622, 8.591, 22.929], [0.113, 3.372, 24.898], [-8.007, 4.54, 24.871], [-4.524, 5.7, 24.89], [-3.366, 2.211, 24.84], [2.433, 8.004, 24.885], [-5.676, 9.176, 24.891], [-2.198, 10.335, 24.882], [-1.04, 6.842, 24.889], [1.274, 5.684, 24.932], [-6.847, 6.855, 24.931], [-3.358, 8.016, 24.93], [-2.211, 4.544, 24.918], [-1.047, 1.044, 24.908], [-4.515, 11.482, 24.921], [-5.685, 3.38, 24.914], [0.117, 9.162, 24.92]]}, "structure_relaxed_in_r2scan": {"lattice_angstrom": [[4.639, 9.278, 0.0], [-9.278, 4.639, 0.0], [-0.905, 5.994, 43.242]], "species": ["Ti", "Ti", "Ti", "Ti", "Ti", "Ti", "Ti", "Ti", "Si", "Si", "Si", "Si", "Si", "Si", "Si", "Si", "Si", "Si", "Si", "Si", "Si", "Si", "Si", "Ti", "Ti", "Ti", "Ti", "Ti", "Ti", "Ti", "Ti", "Te", "Te", "Te", "Te", "Te", "Te", "Cd", "Cd", "Cd", "Cd", "Cd", "Te", "Te", "Te", "Te", "Te", "Cd", "Cd", "Cd", "Cd", "Cd", "Te", "Te", "Te", "Te", "Te", "Cd", "Cd", "Cd", "Cd", "Cd", "Te", "Te", "Te", "Te", "Te", "Cd", "Cd", "Cd", "Cd", "Cd", "Te", "Te", "Te", "Te", "Te", "Cd", "Cd", "Cd", "Cd", "Cd", "Te", "Te", "Te", "Te", "Te", "Cd", "Cd", "Cd", "Cd", "Cd", "Te", "Te", "Te", "Te", "Te", "Cd", "Cd", "Cd", "Cd", "Cd", "Te", "Te", "Te", "Te", "Te", "Te", "Ti", "Ti", "Ti", "Ti", "Ti", "Ti", "Ti", "Ti", "Si", "Si", "Si", "Si", "Si", "Si", "Si", "Si", "Si", "Si", "Si", "Si", "Si", "Si", "Si", "Ti", "Ti", "Ti", "Ti", "Ti", "Ti", "Ti", "Ti", "Si", "Si", "Si", "Si", "Si", "Si", "Si", "Si", "Si", "Si", "Si", "Si", "Si", "Si", "Si", "Si", "Ti", "Ti", "Ti", "Ti", "Ti", "Ti", "Ti", "Ti", "Si", "Si", "Si", "Si", "Si", "Si", "Si", "Si", "Si", "Si", "Si", "Si", "Si", "Si", "Si", "Si", "Ti", "Ti", "Ti", "Ti", "Ti", "Ti", "Ti", "Ti", "Si", "Si", "Si", "Si", "Si", "Si", "Si", "Si", "Si", "Si", "Si", "Si", "Si", "Si", "Si", "Si"], "cartesian_positions_angstrom": [[-5.414, 10.703, -16.458], [-4.202, 7.235, -16.407], [-1.823, 11.882, -16.398], [0.461, 4.94, -16.399], [-7.684, 6.044, -16.375], [-0.741, 8.414, -16.359], [2.778, 9.567, -16.364], [-3.045, 3.749, -16.371], [1.583, 7.308, -15.828], [-1.869, 6.073, -15.781], [-6.518, 8.334, -15.809], [-0.704, 2.596, -15.752], [0.46, 10.722, -15.721], [-5.352, 4.908, -15.73], [-3.133, 9.691, -15.641], [-4.166, 12.883, -15.595], [2.236, 5.538, -14.451], [-2.542, 7.823, -14.268], [-0.124, 0.826, -14.208], [-1.25, 4.339, -14.195], [1.001, 8.995, -14.13], [-4.827, 3.144, -14.135], [-5.908, 6.64, -14.151], [-4.838, 8.99, -13.758], [-3.588, 5.522, -13.759], [1.071, 3.154, -13.77], [-1.402, 10.134, -13.766], [-7.125, 4.277, -13.713], [-0.118, 6.665, -13.759], [3.317, 7.807, -13.684], [-2.427, 2.043, -13.616], [-3.68, 11.223, -12.43], [1.753, 5.143, -11.847], [-1.183, 8.266, -11.664], [2.75, 9.514, -11.467], [-2.732, 4.143, -11.445], [-6.998, 5.5, -11.268], [-4.235, 7.57, -11.254], [-0.407, 4.621, -9.804], [0.548, 9.204, -9.676], [-4.87, 4.507, -9.549], [-4.428, 13.901, -9.51], [-4.545, 7.043, -8.324], [-4.627, 11.38, -8.392], [-0.087, 11.433, -8.077], [0.098, 6.857, -8.115], [-0.014, 2.41, -8.082], [2.534, 6.949, -6.571], [-2.363, 2.328, -6.508], [-2.301, 6.971, -6.577], [-2.548, 11.586, -6.547], [-6.853, 6.986, -6.584], [2.32, 9.278, -4.92], [-2.32, 4.639, -4.92], [-2.32, 9.278, -4.92], [-6.959, 4.639, -4.92], [-6.959, 9.278, -4.92], [-4.639, 9.278, -3.28], [0.0, 0.0, -3.28], [0.0, 4.639, -3.28], [0.0, 9.278, -3.28], [-4.639, 4.639, -3.28], [-4.639, 11.598, -1.64], [0.0, 2.32, -1.64], [0.0, 6.959, -1.64], [0.0, 11.598, -1.64], [-4.639, 6.959, -1.64], [-2.32, 6.959, 0.0], [-2.32, 11.598, 0.0], [-6.959, 6.959, 0.0], [2.32, 6.959, 0.0], [-2.32, 2.32, 0.0], [-2.32, 9.278, 1.64], [-6.959, 4.639, 1.64], [-6.959, 9.278, 1.64], [2.32, 9.278, 1.64], [-2.32, 4.639, 1.64], [0.0, 4.639, 3.28], [0.0, 9.278, 3.28], [-4.639, 4.639, 3.28], [-4.639, 9.278, 3.28], [0.0, 0.0, 3.28], [0.0, 6.959, 4.92], [0.0, 11.598, 4.92], [-4.639, 6.959, 4.92], [-4.639, 11.598, 4.92], [0.0, 2.32, 4.92], [-6.954, 6.786, 6.578], [2.354, 6.998, 6.541], [-2.304, 2.125, 6.534], [-2.339, 7.162, 6.534], [-2.337, 11.722, 6.575], [-2.306, 4.645, 7.848], [2.297, 4.618, 8.082], [-7.15, 4.606, 8.333], [-2.592, 9.396, 8.304], [2.417, 9.197, 8.344], [-4.586, 4.362, 9.412], [-0.106, 9.317, 9.62], [-0.117, 5.023, 9.514], [-4.968, 8.941, 10.019], [3.56, 9.695, 11.097], [-3.706, 2.224, 11.234], [-0.764, 7.102, 11.314], [0.427, 3.047, 11.384], [-4.708, 6.381, 11.398], [-2.674, 12.412, 11.821], [-6.177, 10.761, 12.276], [-1.598, 2.696, 13.441], [-2.766, 6.373, 13.489], [-0.488, 11.006, 13.588], [4.23, 8.483, 13.646], [-6.251, 5.174, 13.642], [1.852, 3.88, 13.624], [0.709, 7.372, 13.626], [-3.941, 9.805, 13.7], [-3.871, 4.016, 14.008], [1.868, 9.665, 14.03], [-1.617, 8.658, 14.011], [-0.47, 5.073, 14.072], [0.68, 1.557, 14.039], [-5.083, 7.519, 14.172], [-2.792, 12.066, 14.374], [2.489, 7.847, 15.478], [-3.353, 2.212, 15.538], [-1.086, 6.875, 15.579], [-5.734, 9.353, 15.535], [0.078, 3.308, 15.602], [-4.492, 5.706, 15.617], [-7.99, 4.586, 15.734], [-2.154, 10.289, 15.736], [-1.068, 1.01, 16.26], [0.146, 9.151, 16.258], [-2.188, 4.53, 16.25], [-5.686, 3.375, 16.301], [1.212, 5.667, 16.274], [-6.836, 6.886, 16.283], [-3.369, 8.036, 16.288], [-4.465, 11.525, 16.348], [1.848, 3.96, 18.215], [-6.256, 5.128, 18.231], [-2.788, 6.277, 18.214], [-1.628, 2.777, 18.208], [4.172, 8.592, 18.24], [-3.94, 9.754, 18.244], [-0.446, 10.902, 18.222], [0.697, 7.422, 18.208], [3.018, 6.275, 18.226], [-5.104, 7.449, 18.246], [-1.617, 8.589, 18.247], [-0.483, 5.102, 18.238], [0.693, 1.634, 18.244], [-2.765, 12.077, 18.285], [-3.936, 3.953, 18.233], [1.862, 9.73, 18.226], [-5.685, 9.17, 20.226], [-4.519, 5.697, 20.214], [-1.044, 6.848, 20.213], [0.11, 3.372, 20.214], [-7.999, 4.538, 20.224], [-2.194, 10.33, 20.228], [-3.359, 2.205, 20.211], [2.429, 8.008, 20.225], [1.276, 5.689, 20.776], [-6.842, 6.854, 20.779], [-3.361, 8.013, 20.78], [-2.206, 4.529, 20.777], [-1.045, 1.051, 20.779], [-4.522, 11.49, 20.779], [-5.678, 3.373, 20.779], [0.116, 9.167, 20.778], [1.854, 3.951, 22.354], [-6.259, 5.116, 22.349], [-2.784, 6.272, 22.349], [-1.624, 2.791, 22.352], [4.176, 8.588, 22.352], [-3.94, 9.752, 22.354], [-0.463, 10.91, 22.348], [0.693, 7.426, 22.349], [-0.464, 5.115, 22.906], [0.702, 1.63, 22.907], [-5.101, 7.433, 22.919], [-3.947, 3.958, 22.91], [1.853, 9.743, 22.908], [3.013, 6.265, 22.914], [-2.783, 12.074, 22.918], [-1.624, 8.586, 22.921], [0.105, 3.365, 24.895], [-8.007, 4.543, 24.888], [-4.519, 5.701, 24.889], [-3.366, 2.21, 24.849], [2.435, 8.001, 24.873], [-5.672, 9.172, 24.884], [-2.2, 10.333, 24.89], [-1.042, 6.836, 24.893], [1.278, 5.679, 24.917], [-6.838, 6.855, 24.914], [-3.359, 8.014, 24.919], [-2.204, 4.542, 24.896], [-1.042, 1.044, 24.891], [-4.522, 11.487, 24.905], [-5.689, 3.387, 24.903], [0.115, 9.156, 24.906]]}}], "notes_on_the_results": {"notes": ["in cells 1, 2 and 3 the two interfaces together are rich in the semiconductor's anions, as the search could choose among a face's endings and add atoms; a real contact with fewer to draw on could have another barrier", "at electron barriers under 0.12 eV the Fermi level is inside r²SCAN's own conduction band, whose electrons may hold the barrier up", "the search could add or remove atoms at the chemical potentials given, as if from a reservoir, and the interface energy includes what that gained; had the two crystals been their only source, with pure elements left over, the same cells would give 1.48 J/m², or less if those elements reacted in turn", "the calculated gap is 0.2 to 0.4 eV narrower than the measured one"]}, "run_times": ["structure search with the learned potential PET-MAD, 4 runs (138 to 223 atoms): 865 to 1,250 s each on 16 vCPUs (AMD EPYC, Intel Xeon).", "r²SCAN relaxation in our DFT code, 2 runs (203 to 223 atoms): 195 to 469 s each on 60 vCPUs (AMD EPYC).", "r²SCAN single point in our DFT code (223 atoms): 1,550 s on 60 vCPUs (AMD EPYC).", "r²SCAN relaxation in our DFT code (160 atoms): 259 s on 16 vCPUs (AMD EPYC).", "r²SCAN single point in our DFT code, 2 runs (160 to 203 atoms): 191 to 407 s each on 60 vCPUs (AMD EPYC)."]}